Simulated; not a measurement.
{"formula": "CoPtZnGa", "space_group": "F-43m", "property": "relaxed structure and formation energy", "method": {"name": "r²SCAN", "program": "our DFT code", "known_error": "On magnetic metals in our tests, it missed measured formation enthalpies by 0.08 eV per atom and volumes by 2% on average. Its competing phases and elements may have used any of our builds. Put on one zero, their energies agreed within 0.13 meV per atom in nine of ten, but about one magnetic run in fifty ended in another state."}, "notes": ["A learned potential took the relaxation's first steps, and DFT finished it. No distortion of lower symmetry was looked for, except any that an order of spins or orbitals brings, so the crystal may be unstable against one.", "The values with spin–orbit coupling rest on a further run, with no atom moved and the spins started along c. All the others leave it out. In our tests on six compounds, our DFT code and VASP differed by 0.01 eV per atom on average in the coupling's effect on the formation energy.", "The hull is built from a list of measured and predicted phases of these elements, in the same method. Most of those were relaxed by a learned potential and then loosely by DFT, which in a few left the potential's cell as it was.", "In our tests the cohesive energies of 22 transition metals missed by 0.4 eV per atom on average, and a compound carries its elements' errors in proportion.", "The states at the Fermi level are averaged over about 0.1 eV.", "Our list of phases has no other structure of this formula, so none was compared.", "r²SCAN puts the magnetic metals Cr, Fe and Co too low in energy beside many of their compounds, so one that has been made can seem unstable, most of all where that element is among its competing phases. In our tests, the formation energies of CoSb, Co₂P, Zr₂Co, HfCo₂, FeGe, FeSi and Cr₃Si lay about 0.1 to 0.2 eV per atom above measured ones, but those of Pt's alloys with Cr or Fe (CrPt₃, FePt, FePt₃ and Fe₃Pt) lay about as far below.", "r²SCAN can give a metal moments that are too large, or that the real one lacks, and can choose the wrong order."], "caution": "Some of these results are doubtful; see the notes after them.", "structure": {"cell": {"a": 5.977}, "sites": [["Co", "4a", 0, 0, 0], ["Pt", "4b", 0.5, 0.5, 0.5], ["Zn", "4c", 0.25, 0.25, 0.25], ["Ga", "4d", 0.75, 0.75, 0.75]], "relaxed_in": "r²SCAN", "before_relaxation": {"source": "a calculated one from the Open Quantum Materials Database", "space_group": "F-43m", "cell": {"a": 5.998}, "sites": [["Co", "4a", 0, 0, 0], ["Pt", "4b", 0.5, 0.5, 0.5], ["Zn", "4c", 0.25, 0.25, 0.25], ["Ga", "4d", 0.75, 0.75, 0.75]]}}, "values": {"formation_energy_eV_per_atom": -0.398, "energy_above_hull_meV_per_atom": 30, "cohesive_energy_eV_per_atom": 4.08, "band_gap_eV": 0.0, "states_at_fermi_level_per_eV_per_atom": 0.21, "unenhanced_sommerfeld_coefficient_mJ_per_K2_per_mol_of_atoms": 0.5, "density_g_per_cm3": 12.11, "volume_Å3_per_atom": 13.34, "magnetic_order": "antiferromagnetic", "kind_of_order_is_decided_in_this_method": true, "net_moment_μB_per_formula_unit": 0.0, "formation_energy_with_spin_orbit_eV_per_atom": -0.385, "band_gap_with_spin_orbit_eV": 0.0, "states_at_fermi_level_with_spin_orbit_per_eV_per_atom": 0.21, "dimensions_of_bonding": 3, "is_polar": false, "nearest_neighbours_Å": {"Co–Ga": 2.59, "Co–Zn": 2.59, "Pt–Zn": 2.59}, "neighbours": {"Co": "4 Zn at 2.59 Å, 4 Ga at 2.59 Å and 6 Pt at 2.99 Å", "Pt": "4 Zn at 2.59 Å, 4 Ga at 2.59 Å and 6 Co at 2.99 Å", "Zn": "4 Pt at 2.59 Å, 4 Co at 2.59 Å and 6 Ga at 2.99 Å", "Ga": "4 Co at 2.59 Å, 4 Pt at 2.59 Å and 6 Zn at 2.99 Å"}, "lowest_mixture_of_other_formulas": [{"formula": "PtGa2", "space_group": "Fm-3m", "share_of_atoms": 0.375, "formation_energy_eV_per_atom": -0.63, "structure_is_from": "the Materials Project"}, {"formula": "PtZn2", "space_group": "Cmcm", "share_of_atoms": 0.375, "formation_energy_eV_per_atom": -0.512, "structure_is_from": "Alexandria"}, {"formula": "Co", "share_of_atoms": 0.25}], "energy_above_that_mixture_meV_per_atom": 30}, "notes_on_the_results": {"notes": ["The formation energy is relative to ferromagnetic fcc Co (lower in r²SCAN than its usual form), fcc Pt, hcp Zn and α-Ga.", "In its magnetic order, a distortion strains the crystal by up to 2.0%, which is averaged out in the structure that is given.", "Its electrons could fill whole bands, but these overlap the next by at least 1.42 eV."]}, "run_times": {"relaxation_and_ground_state": ["The learned potential PET-OMat, first guess at the structure, which DFT may not use (4 atoms): 8 s on 4 vCPUs (AMD EPYC).", "Our DFT code, r²SCAN single point, 8 runs: from 4 s (4 atoms, 9×9×9 k-mesh, light settings) to 34 s (16 atoms, 216 k-points, spin-polarised, light settings) on 4 vCPUs (AMD EPYC), summing to 1.9 min.", "Our DFT code, r²SCAN single point, 2 runs (spin-polarised): 20 s (8 atoms, 2,048 k-points) and 40 s (16 atoms, 1,024 k-points) on 16 vCPUs (AMD EPYC).", "Our DFT code, r²SCAN relaxation (4 atoms, 9×9×9 k-mesh, spin-polarised, 4 steps): 9 s on 4 vCPUs (AMD EPYC).", "Our DFT code, r²SCAN relaxation, 3 runs (spin-polarised): from 11 s (8 atoms, 392 k-points, 5 steps) to 19 s (4 atoms, 16×16×16 k-mesh, 4 steps) on 16 vCPUs, summing to 48 s.", "Our DFT code, r²SCAN single point with band energies (16 atoms, 1,024 k-points, bands at 112 k-points, spin-polarised): 1.8 min on 16 vCPUs (Intel Xeon).", "Our DFT code, r²SCAN single point with density of states (16 atoms, 5×5×5 k-mesh, 10×10×10 k-mesh for the density of states, spin-polarised): 52 s on 16 vCPUs (Intel Xeon).", "Our DFT code, r²SCAN+SOC single point with density of states (16 atoms, 5×5×5 k-mesh, 10×10×10 k-mesh for the density of states): 51 s on 16 vCPUs (AMD EPYC).", "Together these used 94 vCPU-minutes."]}}